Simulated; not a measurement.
{"formula": "Na4AuSn", "space_group": "Fmmm", "property": "electric field gradients and quadrupole couplings", "method": {"name": "r²SCAN", "program": "dft", "known_error": "These runs use's own PAW data, which differ from the ground state's."}, "notes": ["The gradients are for atoms at rest. Vzz is the tensor's principal value of largest size. A coupling is the size of eQVzz/h, for the isotope's tabulated quadrupole moment Q (Stone, IAEA, INDC(NDS)-0833, 2021). A site's number counts its element's sites in the structure's order.", "Spin–orbit coupling is left out, which can move the gradients at and beside Au and Sn. In our tests it moved some heavy elements' by next to nothing, and Bi's in Bi₂Se₃ by over half."], "caution": "Some of these results are doubtful; see the notes after them.", "values": {"sites": {"Na1": {"Vzz_1e21_V_per_m2": -0.15, "asymmetry": 0.91, "isotope": "23Na", "quadrupole_coupling_size_MHz": 0.389, "highest_NQR_line_MHz": 0.22}, "Na2": {"Vzz_1e21_V_per_m2": -0.99, "asymmetry": 0.85, "isotope": "23Na", "quadrupole_coupling_size_MHz": 2.5, "highest_NQR_line_MHz": 1.39}, "Na3": {"Vzz_1e21_V_per_m2": -0.64, "asymmetry": 0.37, "isotope": "23Na", "quadrupole_coupling_size_MHz": 1.61, "highest_NQR_line_MHz": 0.826}, "Au": {"Vzz_1e21_V_per_m2": -36.5, "asymmetry": 0.13, "Vzz_axis": "along a (towards a neighbouring Au)", "isotope": "197Au", "quadrupole_coupling_size_MHz": 483, "highest_NQR_line_MHz": 242}, "Sn": {"Vzz_1e21_V_per_m2": 7.69, "asymmetry": 0.19}}}, "structure": {"cell": {"a": 5.434, "b": 9.705, "c": 23.102}, "sites": [["Na", "8h", 0, 0.1641, 0], ["Na", "8i", 0, 0, 0.2956], ["Na", "16m", 0, 0.1679, 0.1356], ["Au", "8f", 0.25, 0.25, 0.25], ["Sn", "8i", 0, 0, 0.435]], "relaxed_in": "r²SCAN", "starting_structure": "a calculated one from the Alexandria database"}, "ground_state": {"method": "r²SCAN", "program": "dft", "energy_above_hull_meV_per_atom": 17, "magnetic_order": "none"}, "notes_on_the_results": {"notes": ["At Au, a coarser mesh of k-points changes the gradient by 8%.", "By Löwdin's projections in the DFT code, Au's d orbitals hold 9.84 electrons, and dxy + dx²−y² − (dxz + dyz)/2 − dz² is +0.08, with z along the axis of Vzz. These counts move charge from anions to cations, so they compare only between sites with like neighbours, and to about 0.03 electron. A positive imbalance makes Vzz more positive, but uneven p orbitals, which aren't counted, often outweigh it.", "The gradient at Au is less sure than the known error says. Those of linear gold(I) were 11 to 38% too small, and those of square-planar gold(III) up to 1.9 mm/s off, most of all where the measured one is near zero.", "At Na1, Na2, Na3 and Sn, a coarser mesh of k-points may change the gradient by up to a quarter, or by 0.04 × 10²¹ V/m² where it is small.", "Where the asymmetry is near 1, Vzz's sign and axis say little."]}, "run_times": {"this_property": ["r²SCAN single point with electric field gradients (12 atoms, 768 k-points): 2.1 min on 4 vCPUs (Intel Xeon).", "r²SCAN single point with electric field gradients on a coarser k-mesh as a check (12 atoms, 324 k-points): 80 s on 4 vCPUs (Intel Xeon).", "r²SCAN single point (12 atoms, 324 k-points): 15 s on 16 vCPUs (Intel Xeon).", "Together these used 18 vCPU-minutes."]}}